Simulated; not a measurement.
{"formula": "Hf2Pt3", "space_group": "I4/mmm", "property": "Raman spectrum", "method": {"name": "harmonic modes at Γ, from force constants by perturbation theory in r²SCAN", "program": "The DFT code, with our own scripts for the modes and their symmetries", "known_error": "In our tests on 8 metals, half of 23 measured Raman lines were met within 2.1%, but three were 13 to 15% off."}, "notes": ["The lines' areas aren't calculated.", "The k-points can move a metal's low modes far: in our tests a denser mesh raised one by half in one metal, and made a large imaginary one real in another.", "Wavevectors q are in the reciprocal axes of the conventional cell.", "The values leave out spin–orbit coupling."], "caution": "Some of these results are doubtful; see the notes after them.", "values": {"lines_allowed_by_symmetry": 4, "strongest_line_cm-1": null, "strongest_line_percent_of_area": null, "strongest_line_efficiency_1e-9_per_cm_per_sr": null, "total_efficiency_1e-9_per_cm_per_sr": null, "lines": [{"frequency_cm-1": 73, "symmetry": "Eg", "kinetic_energy_and_motion": "Hf 57%, Pt 43%"}, {"frequency_cm-1": 122, "symmetry": "Eg", "kinetic_energy_and_motion": "Pt 57%, Hf 43%"}, {"frequency_cm-1": 127, "symmetry": "A1g", "kinetic_energy_and_motion": "Pt 92%"}, {"frequency_cm-1": 172, "symmetry": "A1g", "kinetic_energy_and_motion": "Hf 92%"}], "optical_modes_by_where_symmetry_allows_them": {"Raman": "2A1g + 2Eg", "infrared": "2A2u + 2Eu"}}, "structure": {"cell": {"a": 3.463, "c": 14.693}, "sites": [["Hf", "4e", 0, 0, 0.3891], ["Pt", "2a", 0, 0, 0], ["Pt", "4e", 0, 0, 0.1945]], "relaxed_in": "r²SCAN", "starting_structure": "a calculated one from the Materials Project"}, "ground_state": {"method": "r²SCAN", "program": "dft", "energy_above_hull_meV_per_atom": 15, "magnetic_order": "none"}, "notes_on_the_results": {"notes": ["In r²SCAN the crystal has no gap, so any laser would be in resonance.", "Its harmonic spectrum, by frozen waves, has a mode of 31i cm⁻¹ at q = (1/2, 1/2, 0), so the crystal may distort at 0 K, and all of this is for the undistorted structure."]}, "run_times": {"this_property": ["r²SCAN DFPT Γ-point phonons with their ground state (5 atoms, 1,125 k-points): 13 min on 16 vCPUs (AMD EPYC)."]}}